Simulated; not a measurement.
{"formula": "TmIn3", "space_group": "Pm-3m", "property": "an error bar on a formation energy", "method": {"name": "BEEF-vdW's ensemble, starting from the crystal as relaxed in r²SCAN", "program": "VASP 6.6.1", "settings": {"compare": "elements"}, "run_in": "BEEF-vdW", "as_run": ["Energies in BEEF-vdW, by VASP. Each spread is one standard deviation over its ensemble of functionals, with the structures and densities held.", "The crystal was relaxed again in BEEF-vdW, and its volume grew by 5.1%."], "by_quantity": ["formation energy: BEEF-vdW, with its ensemble's spread"], "in_general": "The crystal, its elements and competing phases are relaxed in BEEF-vdW, a trained functional with an ensemble of variants (Wellendorff et al., 2012). Of our 124 nonmagnetic compounds, 65% had a measured enthalpy within one spread. BEEF-vdW's formation enthalpies were 0.18 eV per atom too shallow for insulators, 0.12 for carbides, nitrides and borides, and about right for intermetallics. The spread misses errors that all variants share, as in NiO. VASP gives the energies, their parts, forces and stresses, and ASE makes the ensemble's members from the parts. Our own scripts step the structures to their minima, take differences between phases, and work out the members' spread and shares.", "caveats": ["Our PAW files hold the 4f electrons of Tm in the core, as those of a trivalent ion, so its 4f moments and levels are left out unless a method treats that shell by name."]}, "notes": ["Energies in BEEF-vdW, by VASP. Each spread is one standard deviation over its ensemble of functionals, with the structures and densities held.", "It wasn't set against any competing phase."], "values": {"formation_energy_in_BEEF-vdW_in_eV_per_atom": -0.327, "spread_of_the_formation_energy_over_BEEF-vdW's_ensemble_in_eV_per_atom": 0.087}, "structure": {"cell": {"a": 4.574}, "sites": [["Tm", "1a", 0, 0, 0], ["In", "3c", 0, 0.5, 0.5]], "relaxed_in": "r²SCAN", "starting_structure": "a measured one from the Crystallography Open Database"}, "notes_on_the_results": {"notes": ["The crystal was relaxed again in BEEF-vdW, and its volume grew by 5.1%.", "Formation energy: −0.327 eV per atom, with a spread of 0.087, from hcp Tm (space group P6_3/mmc) and tetragonal In (space group I4/mmm)."], "on_the_method": {"uncertainty_of_the_calculation": {"formation energy": "0.09 eV per atom"}}}, "run_times": {"this_calculation": ["VASP, BEEF-vdW single point (4 atoms, 54 k-points, light settings): 16 s on 16 vCPUs (AMD EPYC).", "The learned potential PET-OMat, finite-difference Hessian to precondition DFT's relaxation, 2 runs (4 atoms): 10 s each on 4 vCPUs (AMD EPYC).", "VASP, BEEF-vdW relaxation, 2 runs (4 atoms): 47 s (256 k-points, 4 steps) and 1.9 min (1,024 k-points, 3 steps) on 16 vCPUs.", "VASP, BEEF-vdW single point with its error ensemble, 3 runs: from 24 s (1 atom, 16×16×16 k-mesh) to 78 s (4 atoms, 1,024 k-points) on 16 vCPUs (AMD EPYC), summing to 2.1 min.", "Together these used 82 vCPU-minutes."]}}